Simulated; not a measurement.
{"molecule": "AsCl2(NiPr2)", "what": "The cross section and rate for the ionisation of dichloro(diisopropylamino)arsine by electrons, with its polarisability, in the gas", "formula": "C6H14AsCl2N", "ligands": {"NiPr2": "diisopropylamido"}, "about": "Each species is calculated as one molecule in vacuum, in its lowest form found. Molecules are chosen to fill series, and some have never been made.", "series": ["The ions of MCl2(NiPr2), in the gas", "The ions of As(NiPr2)X2, in the gas", "The ions of AsCl2X, in the gas"], "method": {"structure": "The lowest form found of the neutral, a singlet, from starts that the learned potential OrbMol-v2 proposed. It was relaxed in ωB97X-D3(BJ), in PySCF.", "cross_section": "The binary-encounter-Bethe (BEB) model of Kim and Rudd (Phys. Rev. A 50, 3954), a formula with no fitted constant, on the binding and kinetic energies of Hartree–Fock orbitals from PySCF 2.15.1. Those are in def2-TZVP. The level with the largest share (97%) of the orbital that ωB97X-D3(BJ)'s ion lacks is moved to ωB97M-V's vertical ionisation energy, as is any that lies above that, and the others keep Hartree–Fock's energies, which are often too deep. The rates depend strongly on those levels, so they're rougher than the peak. It's the total over all the ions that a collision gives, but leaves out excitation followed by autoionisation. Orbitals of like energies are listed together. Atoms beyond Ne have that basis uncontracted, and SBKJC core potentials, after Huo and Kim (Chem. Phys. Lett. 319, 576). Ionisation from those cores is left out.", "on_G₀W₀'s_levels": "The same sum, on ωB97X-D3(BJ)'s orbitals in that basis, with their binding energies from PySCF's G₀W₀ (density-fitted, by analytic continuation), and with no level moved. Each estimates a band of the photoelectron spectrum, without spin–orbit coupling, though beyond about 20 eV a real band often breaks up into satellites. Levels that DFT puts deeper than 40 eV only keep DFT's energies, and are marked so. A level's make-up is Löwdin's, in the free atoms' orbitals.", "dipole_and_polarisability": "ωB97M-V without its VV10 term, in PySCF, with all electrons in x2c-TZVPPall and diffuse functions. The polarisability is the electronic part alone, from the dipole in small static fields."}, "checks_against_measurements": ["On 13 measured peak cross sections of main-group molecules (etchants, CO2 and halides of Si, Ga, Ge and Sn), BEB on Hartree–Fock's levels is off by a mean of 1.54 Å² (20.6%), and it misses the limits that were set beforehand (20% in values, 50% in their differences, and 85% of those with the right sign). Its mean signed error is -9.8%, and its largest is 3.71 Å². Its differences between related molecules are 38% off, and 10 of the 11 that are clearly not zero have the right sign. On those 13, BEB on G₀W₀'s levels is off by 22.7%, and misses the limits too. On 7 more (alcohols, oxides of nitrogen and C2H2), which are too few to judge, the two are off by 12.5% and 20.6%, or 16.1% and 19.5% with a rough value for SiMe4.", "The rates, and the cross sections away from the peak, aren't checked.", "On 240 measured photoelectron bands up to 20 eV, of 50 small closed-shell molecules with no metal (matched in order), G₀W₀ is off by a mean of 0.24 eV (1.6%) and at most 1.0 eV, which passes the limit of 3% that was set beforehand. On 58 measured first bands of closed shells, many with heavy atoms, G₀W₀ is off by a mean of 0.15 eV (1.3%) and at most 0.5 eV, which passes the limit of 3% that was set beforehand. Radicals' aren't checked.", "On 16 measured polarisabilities (of hydrides, halides, three metallocenes and OsO4), ωB97M-V is off by a mean of 0.31 Å³ (3.6%), which passes the limit of 6% that was set beforehand, as do its trends. It had no case like this one, so this counts as unchecked."], "vertical_ionisation_energy_eV": {"ωB97M-V": 8.53, "PBE0-D3(BJ)": 8.33, "r²SCAN-D4": 8.21, "B2GP-PLYP-D3(BJ)": 8.51}, "Hartree–Fock_orbitals_[binding_eV,kinetic_eV,electrons]": [[10.1, 44.8, 2, "moved to the ionisation energy"], [10.4, 24.9, 2], [11.8, 24.9, 2], [12.4, 26.5, 4], [12.7, 26.6, 2], [13.4, 33.0, 4], [13.7, 24.9, 2], [13.9, 30.3, 2], [14.3, 29.3, 2], [14.5, 24.1, 2], [14.7, 28.2, 4], [15.1, 26.3, 2], [15.5, 28.2, 2], [15.9, 26.8, 2], [16.6, 28.0, 4], [17.3, 27.5, 2], [18.3, 26.2, 2], [19.7, 30.1, 2], [22.3, 30.9, 2], [22.9, 31.0, 2], [25.7, 34.9, 4], [27.4, 37.7, 2], [29.0, 14.8, 2], [29.2, 36.0, 2], [30.1, 14.9, 2], [33.7, 42.2, 2], [305.9, 435.9, 12], [423.6, 601.8, 2]], "BEB_cross_section_Å²": {"10 eV": 0.231, "12 eV": 0.78, "15 eV": 2.99, "20 eV": 8.98, "30 eV": 17.8, "50 eV": 25.3, "70 eV": 26.9, "100 eV": 26.1, "200 eV": 20.5, "500 eV": 11.9, "1000 eV": 7.21}, "its_peak": {"eV": 74, "Å²": 26.9}, "BEB_rate_coefficient_for_Maxwellian_electrons_m³_per_s": {"kT = 2 eV": {"value": 5.5e-16, "with_the_methods'_highest_and_lowest_ionisation_energies": [5.5e-16, 6.1e-16]}, "kT = 3 eV": {"value": 4.6e-15, "with_the_methods'_highest_and_lowest_ionisation_energies": [4.6e-15, 4.9e-15]}, "kT = 5 eV": {"value": 3.2e-14, "with_the_methods'_highest_and_lowest_ionisation_energies": [3.2e-14, 3.3e-14]}, "kT = 10 eV": {"value": 1.8e-13, "with_the_methods'_highest_and_lowest_ionisation_energies": [1.8e-13, 1.8e-13]}}, "on_G₀W₀'s_levels": {"G₀W₀_levels_[binding_eV,kinetic_eV,electrons,make-up]": [[8.8, 45.7, 2, "62% N 2p"], [10.0, 26.5, 2, "42% Cl 3p, 26% As 4p"], [10.9, 25.1, 2, "99% Cl 3p"], [11.5, 24.9, 2, "89% Cl 3p"], [11.5, 28.7, 2, "61% Cl 3p"], [11.8, 26.6, 2, "53% Cl 3p, 22% C 2p"], [12.5, 33.4, 4, "60% C 2p, 28% H 1s"], [12.7, 26.5, 2, "37% Cl 3p, 25% C 2p"], [13.0, 31.7, 2, "61% C 2p, 29% H 1s"], [13.3, 28.2, 2, "39% C 2p, 22% H 1s"], [13.7, 26.2, 4, "42% C 2p, 26% H 1s"], [13.8, 29.9, 2, "39% C 2p, 25% H 1s"], [14.2, 26.1, 2, "49% C 2p, 29% H 1s"], [14.5, 28.8, 2, "68% C 2p, 25% H 1s"], [14.9, 27.8, 2, "50% C 2p, 26% H 1s"], [15.3, 28.2, 4, "59% C 2p, 22% H 1s"], [15.9, 28.6, 2, "53% C 2p"], [16.8, 27.3, 2, "56% C 2p"], [17.8, 31.4, 2, "33% C 2p, 20% H 1s"], [20.0, 34.5, 2, "26% C 2s, 23% H 1s"], [20.3, 27.7, 2, "19% N 2p"], [22.7, 35.8, 4, "48% C 2s, 33% H 1s"], [23.8, 38.0, 2, "37% C 2s, 20% H 1s"], [24.3, 14.9, 2, "90% Cl 3s"], [25.3, 37.0, 2, "60% C 2s, 20% H 1s"], [25.5, 15.5, 2, "65% Cl 3s"], [28.4, 41.7, 2, "39% N 2s, 26% C 2s"], [280.0, 435.5, 12, "99% C 1s", "DFT's"], [392.5, 601.4, 2, "100% N 1s", "DFT's"]], "BEB_cross_section_Å²": {"10 eV": 0.167, "12 eV": 1.0, "15 eV": 4.26, "20 eV": 11.3, "30 eV": 21.3, "50 eV": 29.1, "70 eV": 30.5, "100 eV": 29.3, "200 eV": 22.8, "500 eV": 13.1, "1000 eV": 7.89}, "its_peak": {"eV": 70, "Å²": 30.5}, "BEB_rate_coefficient_for_Maxwellian_electrons_m³_per_s": {"kT = 2 eV": 7e-16, "kT = 3 eV": 5.9e-15, "kT = 5 eV": 4e-14, "kT = 10 eV": 2.1e-13}, "agreement": "Its first level, at 8.85 eV, is 4% above ωB97M-V's vertical ionisation energy. Its peak is 13% above that on Hartree–Fock's levels, and its rate at kT = 3 eV is 28% above theirs."}, "in_ωB97M-V": {"dipole_moment_D": 3.7, "mean_polarisability_Å³": 21.0}, "atoms_in_ωB97X-D3(BJ)_Å": "As 0.000 0.000 0.000; Cl -0.741 2.059 -0.205; Cl -0.704 -0.260 2.059; C 2.927 2.454 0.658; C 2.196 1.278 1.309; C 3.026 0.595 2.397; N 1.726 0.307 0.312; C 2.708 -0.383 -0.545; C 2.575 0.032 -2.013; C 2.640 -1.901 -0.367; H 3.200 3.201 1.419; H 2.283 2.940 -0.089; H 3.858 2.132 0.162; H 1.290 1.678 1.787; H 3.955 0.165 1.990; H 3.311 1.322 3.175; H 2.446 -0.211 2.870; H 3.695 -0.051 -0.191; H 2.636 1.125 -2.115; H 3.370 -0.425 -2.624; H 1.607 -0.295 -2.429; H 2.756 -2.172 0.693; H 1.673 -2.299 -0.717; H 3.433 -2.400 -0.947", "run_times": ["ωB97X-D3(BJ) relaxations of a neutral species, with its vibrations, and its single points in four functionals and with spin–orbit coupling, and its ions at that structure, its Hartree–Fock orbitals and its dipole in small fields, in PySCF (24 atoms): 1,584 s on 16 vCPUs (AMD EPYC).", "ωB97X-D3(BJ) single points of a neutral and its cation, with the neutral's Hartree–Fock orbitals and G0W0 levels, in PySCF (24 atoms): 454 s on 16 vCPUs (AMD EPYC)."]}